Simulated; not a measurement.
{"material": "amorphous Si₆₈H₃₂ at 1.842 g/cm³", "family": "covalent amorphous films", "design": {"base": "Si", "second": "H", "second_percent": 32, "third": null, "third_percent": 0, "fourth": null, "fourth_percent": 0, "packing": 85}, "nominal_atomic_percent": {"H": 32.0, "Si": 68.0}, "method": "One cell of this glass, which learned potentials quenched from the melt and DFT then relaxed. One cell's values scatter about the glass's. Springs hindered gas molecules from forming while it was hot, and where there is Si they also hinder any O from bonding to C or H. The density is an input. So fast a quench leaves far more dangling bonds than a real film has, and the composition may really crystallise or unmix. VASP then calculated the cells in r²SCAN+rVV10 at one k-point, without spin. A cell counts as relaxed if no force is over 0.15 eV/Å. A learned potential proposes how the ions follow a strain or a field, and directions in which it slides are pinned. That can leave one cell's modulus a fifth too high. The moduli are Voigt's averages, an upper bound. Neighbours are counted within 0.4 Å of the sum of their covalent radii but not across four-membered rings, and their means are over the atoms other than hydrogen. The mean bond length averages each kind of bond's median, and leaves out bonds to hydrogen. The formation energy is from the elements' crystals and molecules, whose runs had their own cutoff and k-meshes, with no correction. The electrons' responses are plain r²SCAN's. The spectrum is of independent electrons on a finer mesh, with the empty bands raised by HSE06's shift. The index is at 633 nm, from ε∞ in a finite field, with that spectrum's dispersion. A defect's absorption can pull a cell's index below √ε∞.", "check_against_measurements": {"summary": "Against measurements on deposited films, at their measured densities, this method's mean error, and its root-mean-square error in a change, were: Young's modulus 15% high and 31% (9 cases, and 4 with no value); index 31% high and 76% (10 cases, and 7 with no value); dielectric constant κ 4% low and 23% (13 cases, and 1 with no value). Over amorphous materials of all sorts, they were 1% high and 2% for 50 bond lengths, and 1% high and 13% for 53 coordination numbers. The index did no better than predicting no change. No formation energy or thermal conductivity was compared.", "properties": {"Young's modulus": {"bar": "missed, with an error in a change of 31%, against a bar of 22% and 143% for predicting no change", "least_change_taken_as_resolved": "37%"}, "dielectric constant κ": {"bar": "missed, with an error in a change of 23%, against a bar of 15% and 40% for predicting no change", "least_change_taken_as_resolved": "27%"}, "mean bond length": {"bar": "missed, with an error in a change of 2.7% among films, against a bar of 2% and 22% for predicting no change", "least_change_taken_as_resolved": "4%"}, "mean coordination number": {"bar": "missed, with an error in a change of 13% (15% among films), against a bar of 10% and 69% for predicting no change", "least_change_taken_as_resolved": "17%"}}, "failed": {"refractive index": "an error in a change of 76%, against a bar of 3.5% and 18% for predicting no change"}}, "caution": "Some of these results are doubtful; see the notes after them.", "atoms_in_the_cell": {"H": 42, "Si": 89}, "density_g_per_cm3": 1.842, "youngs_modulus_gpa": 55.514, "mean_coordination": 3.978, "mean_bond_length_angstrom": 2.35, "formation_energy_ev_per_atom": 0.213, "pressure_gpa": 0.124, "bulk_modulus_gpa": 33.405, "shear_modulus_gpa": 22.696, "hse06_gap_between_levels_at_gamma_ev": 0.402, "failures": ["It gave no response to a field. Its gap in r²SCAN is under 0.25 eV, which is too narrow for a finite field."], "structure_from_the_learned_potential": {"cubic_cell_side_angstrom": 13.184, "positions_angstrom": {"H": [[5.514, 10.128, 12.419], [6.276, 11.89, 5.45], [6.736, 10.211, 10.638], [5.286, 0.25, 3.79], [9.577, 12.006, 0.33], [2.059, 8.379, 8.122], [2.589, 5.768, 8.458], [3.49, 12.651, 10.302], [6.607, 5.437, 0.673], [6.108, 10.227, 2.468], [7.709, 5.784, 5.904], [4.105, 2.121, 9.972], [4.116, 5.634, 1.912], [5.218, 0.155, 11.581], [5.905, 3.659, 7.908], [6.564, 5.556, 8.053], [5.653, 12.098, 0.854], [3.166, 7.395, 4.554], [8.746, 2.159, 10.185], [0.471, 11.726, 5.981], [5.664, 10.192, 8.503], [6.719, 9.561, 5.705], [3.902, 4.36, 7.075], [2.412, 7.395, 11.246], [5.376, 3.036, 5.875], [6.708, 12.935, 9.314], [6.528, 1.076, 5.271], [5.664, 1.308, 7.477], [4.217, 10.983, 2.379], [0.994, 10.248, 4.755], [5.459, 5.433, 5.847], [3.886, 9.229, 10.911], [4.927, 7.898, 1.6], [2.186, 0.249, 7.467], [7.463, 12.69, 12.145], [12.357, 3.045, 5.655], [7.503, 13.054, 1.971], [2.594, 0.989, 5.409], [5.574, 7.217, 3.778], [0.427, 10.124, 12.857], [3.82, 6.633, 13.091], [9.484, 3.246, 7.699]], "Si": [[0.555, 1.705, 3.007], [7.987, 8.914, 6.156], [10.564, 6.465, 4.926], [9.039, 3.092, 0.038], [7.977, 12.279, 8.896], [0.308, 3.795, 10.141], [12.884, 6.063, 10.184], [0.766, 1.198, 0.717], [10.972, 6.058, 11.479], [10.353, 8.597, 8.819], [11.338, 5.626, 6.999], [11.517, 8.632, 4.677], [6.971, 7.315, 3.258], [12.253, 7.311, 8.301], [12.652, 3.13, 0.526], [8.29, 9.085, 0.3], [7.244, 2.127, 10.12], [0.963, 7.369, 11.585], [9.103, 10.646, 3.344], [9.741, 4.691, 8.591], [11.323, 6.272, 0.585], [3.528, 4.263, 1.884], [9.861, 10.115, 5.496], [9.631, 4.886, 1.498], [2.612, 1.665, 4.08], [0.524, 6.604, 0.574], [11.999, 13.112, 0.282], [11.683, 0.364, 11.131], [1.053, 3.158, 8.023], [1.721, 8.178, 1.834], [1.568, 4.515, 0.487], [8.125, 8.295, 8.332], [0.843, 0.799, 7.807], [9.801, 7.982, 10.963], [12.805, 3.896, 2.937], [8.391, 12.812, 3.145], [7.656, 5.601, 11.076], [10.102, 1.183, 3.273], [5.351, 2.708, 1.851], [13.05, 4.212, 6.292], [11.782, 2.789, 11.369], [1.737, 7.39, 4.122], [6.587, 0.665, 11.809], [5.25, 4.23, 5.007], [7.425, 5.522, 1.919], [11.13, 9.76, 2.645], [6.994, 10.14, 9.177], [7.575, 7.813, 11.662], [7.359, 9.436, 2.405], [2.118, 3.542, 11.633], [1.11, 10.424, 1.143], [10.677, 1.74, 1.069], [6.155, 3.87, 11.268], [2.377, 12.963, 11.259], [4.111, 9.649, 12.318], [7.78, 6.023, 8.778], [10.722, 11.848, 6.813], [12.217, 0.173, 3.814], [0.073, 10.616, 9.319], [3.082, 3.939, 4.137], [10.605, 4.509, 3.599], [2.771, 11.426, 13.01], [12.464, 11.596, 2.09], [6.862, 3.743, 3.367], [4.274, 12.136, 1.424], [8.975, 2.974, 4.391], [7.255, 12.972, 5.169], [8.828, 13.178, 6.911], [10.97, 10.82, 8.912], [0.008, 9.469, 11.365], [6.681, 2.553, 13.144], [1.076, 5.106, 4.408], [10.495, 8.398, 0.921], [9.362, 11.0, 12.425], [4.349, 0.813, 2.776], [0.719, 8.909, 7.732], [9.804, 4.11, 11.055], [3.073, 4.364, 8.299], [12.7, 12.861, 6.085], [9.781, 12.183, 10.415], [0.449, 12.88, 9.885], [3.782, 7.912, 0.659], [6.611, 2.369, 7.894], [4.027, 3.588, 10.29], [0.545, 8.971, 5.374], [8.617, 2.319, 6.674], [2.734, 1.555, 12.692], [8.294, 6.897, 5.099], [11.06, 9.478, 12.19]]}}, "structure_relaxed_by_dft": {"cubic_cell_side_angstrom": 13.184, "positions_angstrom": {"H": [[5.497, 10.165, 12.347], [6.291, 12.016, 5.465], [7.115, 10.321, 10.758], [5.274, 0.231, 3.867], [9.543, 12.008, 0.348], [2.089, 8.389, 8.106], [2.447, 5.806, 8.596], [3.467, 12.695, 10.298], [6.619, 5.362, 0.658], [6.084, 10.223, 2.475], [7.783, 5.806, 5.853], [4.045, 2.154, 9.933], [4.124, 5.57, 1.81], [5.163, 0.065, 11.66], [5.782, 3.588, 7.937], [6.703, 5.432, 7.955], [5.618, 12.013, 0.939], [3.158, 7.414, 4.549], [8.672, 2.103, 10.246], [0.516, 11.683, 6.084], [5.676, 10.108, 8.844], [6.716, 9.59, 5.662], [3.888, 4.604, 7.127], [2.395, 7.407, 11.294], [5.326, 3.097, 5.895], [6.728, 12.917, 9.289], [6.637, 1.211, 5.2], [5.742, 1.238, 7.405], [4.08, 10.935, 2.435], [1.057, 10.267, 4.741], [5.44, 5.515, 5.775], [3.798, 9.236, 10.894], [4.916, 7.916, 1.613], [2.246, 0.222, 7.521], [7.433, 12.62, 12.143], [12.4, 2.997, 5.585], [7.53, 13.13, 1.932], [2.559, 1.051, 5.472], [5.593, 7.228, 3.779], [0.401, 10.116, 12.818], [3.785, 6.643, 13.083], [9.608, 3.214, 7.737]], "Si": [[0.577, 1.661, 3.015], [7.978, 8.948, 6.145], [10.604, 6.559, 4.833], [9.023, 3.063, 0.111], [7.991, 12.256, 8.855], [0.266, 3.762, 10.113], [12.853, 6.042, 10.168], [0.772, 1.2, 0.729], [10.928, 6.026, 11.444], [10.365, 8.572, 8.778], [11.368, 5.655, 6.86], [11.52, 8.729, 4.647], [6.976, 7.323, 3.217], [12.261, 7.283, 8.266], [12.634, 3.112, 0.44], [8.251, 9.046, 0.232], [7.171, 2.071, 10.144], [0.938, 7.337, 11.596], [9.084, 10.661, 3.321], [9.921, 4.729, 8.545], [11.29, 6.267, 0.555], [3.53, 4.197, 1.833], [9.844, 10.173, 5.495], [9.644, 4.874, 1.513], [2.619, 1.679, 4.12], [0.477, 6.612, 0.594], [12.012, 13.133, 0.297], [11.662, 0.342, 11.134], [1.086, 3.176, 7.99], [1.713, 8.181, 1.829], [1.539, 4.517, 0.466], [8.142, 8.252, 8.304], [0.9, 0.8, 7.822], [9.781, 7.964, 10.935], [12.782, 3.826, 2.946], [8.401, 12.837, 3.111], [7.696, 5.519, 11.03], [10.15, 1.174, 3.33], [5.351, 2.647, 1.869], [13.071, 4.191, 6.222], [11.697, 2.777, 11.304], [1.722, 7.413, 4.124], [6.539, 0.591, 11.83], [5.258, 4.27, 4.984], [7.432, 5.511, 1.901], [11.098, 9.77, 2.591], [7.103, 10.083, 9.283], [7.489, 7.788, 11.563], [7.341, 9.445, 2.351], [2.075, 3.508, 11.611], [1.103, 10.432, 1.13], [10.656, 1.716, 1.114], [6.14, 3.845, 11.293], [2.364, 13.006, 11.267], [4.094, 9.667, 12.289], [7.859, 5.955, 8.733], [10.746, 11.876, 6.839], [12.261, 0.122, 3.855], [0.079, 10.612, 9.319], [3.094, 3.955, 4.098], [10.6, 4.556, 3.603], [2.757, 11.448, 13.0], [12.424, 11.591, 2.061], [6.879, 3.732, 3.363], [4.229, 12.091, 1.483], [9.009, 3.002, 4.411], [7.303, 13.063, 5.152], [8.864, 0.055, 6.92], [10.969, 10.795, 8.921], [13.136, 9.429, 11.359], [6.679, 2.498, 13.166], [1.087, 5.115, 4.348], [10.438, 8.374, 0.913], [9.347, 11.006, 12.429], [4.346, 0.776, 2.834], [0.734, 8.899, 7.736], [9.706, 4.064, 11.163], [3.054, 4.461, 8.343], [12.755, 12.834, 6.135], [9.77, 12.17, 10.414], [0.444, 12.884, 9.901], [3.782, 7.93, 0.647], [6.587, 2.351, 7.916], [4.008, 3.614, 10.315], [0.541, 9.015, 5.372], [8.626, 2.402, 6.718], [2.758, 1.569, 12.732], [8.326, 6.944, 5.051], [11.015, 9.456, 12.195]]}}, "notes_on_the_results": {"known_limit": "A later test found that the cells of amorphous Si₆₈H₃₂ at 1.842 g/cm³ (a packing of 85) have partly unmixed. On average, Si is 88% of the atoms in a cell's richer half and 50% in the other, where a random mix would give about 75% and 61%. The means over the cells may therefore depend on their size, and needn't be a uniform film's. "}, "run_times": ["melt and quenches on learned NEPs in LAMMPS, and an anneal on PET-MAD-S 1.6, 6 runs (131 to 132 atoms): 2,768 to 7,304 s each on 4 vCPUs (AMD EPYC, Intel Xeon).", "r²SCAN+rVV10 relaxation in VASP, 6 runs (131 to 132 atoms): 232 to 776 s each on 16 vCPUs (AMD EPYC, Intel Xeon).", "r²SCAN response to a field in VASP, with no result, 2 runs: 47 to 70 s each on 16 vCPUs (AMD EPYC, Intel Xeon).", "r²SCAN+rVV10 elastic constants in VASP, 6 runs (131 to 132 atoms): 637 to 1,149 s each on 16 vCPUs (AMD EPYC, Intel Xeon).", "HSE06 levels in VASP, 4 runs (131 atoms): 90 to 127 s each on 16 vCPUs (AMD EPYC, Intel Xeon).", "r²SCAN optical spectrum in VASP, 4 runs (131 atoms): 322 to 640 s each on 16 vCPUs (AMD EPYC, Intel Xeon).", "r²SCAN response to a field in VASP, 2 runs (131 atoms): 432 to 1,283 s each on 16 vCPUs (AMD EPYC, Intel Xeon).", "r²SCAN+rVV10 force constants in VASP, 2 runs (131 atoms): 404 to 622 s each on 16 vCPUs (AMD EPYC, Intel Xeon)."]}